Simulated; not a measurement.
{"formula": "MgTiZnIn", "space_group": "Pmmm", "property": "orbital make-up of the electronic states", "method": {"name": "r²SCAN, with Löwdin's projections of the states", "program": "our DFT code", "known_error": "In our tests on 61 crystals, our DFT code and VASP agreed within 0.05 eV on a centre and 1 point on a share nine times in ten, but another choice of orbitals often changes a share by 10 to 60% of itself, and typically moves a centre by 0.1 eV, or by 0.3 for an early metal's d and 0.7 for a metal's p."}, "notes": ["Our DFT code projects the states on free atoms' orbitals, made orthogonal by Löwdin's method, and our own script averages over energy, so counts and shares are approximate.", "A shell's centre is the mean energy of the middle 80% of its filled states, over all its element's atoms, and its marks are the means around their 10% and 90% points. Its count includes its share of the bonds, so a formally empty shell has one too.", "In our tests against measurement (in arXiv:1505.05245 and arXiv:2007.11150), r²SCAN put the d states of Zn and Cd 1.6 to 3.2 eV too high.", "Energies are from the Fermi level, and states are counted down to −17 eV. A shell may have gaps between its marks, so its centre is a mean and needn't be a level. Weight in a distant band can pull a mark far out, and the centre too.", "Densities of states are of both spins, and are converged to about 5%, except beside narrow peaks and in dips. Those at the Fermi level are averaged over about 0.1 eV, so beside a steep edge they take in its tail.", "The rest of the states lies in shells that aren't named, such as most elements' outer s, or in no orbital, as between the atoms. Most metals' empty p shells aren't projected on, so their neighbours' counts and shares take in part of that weight.", "These states are calculated without spin–orbit coupling, which would split In 5p.", "The remaining notes are on the crystal's structure and ground state.", "r²SCAN can give a metal moments that are too large, or that the real one lacks, and can choose the wrong order."], "structure": {"cell": {"a": 4.088, "b": 4.173, "c": 4.234}, "sites": [["Mg", "1a", 0, 0, 0], ["Ti", "1g", 0, 0.5, 0.5], ["Zn", "1f", 0.5, 0.5, 0], ["In", "1d", 0.5, 0, 0.5]], "relaxed_in": "r²SCAN", "starting_structure": "a calculated one from the Alexandria database"}, "values": {"filled_shells": {"Ti 3d": {"electrons_per_atom": 3.2, "centre_eV": -1.15, "lower_mark_eV": -3.7, "upper_mark_eV": -0.3}, "Zn 3d": {"electrons_per_atom": 10.0, "centre_eV": -7.29, "lower_mark_eV": -7.4, "upper_mark_eV": -7.2}, "In 5s": {"electrons_per_atom": 1.4, "centre_eV": -6.04, "lower_mark_eV": -8.3, "upper_mark_eV": -2.7}, "In 5p": {"electrons_per_atom": 3.1, "centre_eV": -2.8, "lower_mark_eV": -6.3, "upper_mark_eV": -0.7}}, "states_at_the_fermi_level_per_eV_per_atom": 0.31, "mean_states_per_eV_per_atom_in_ranges_from_the_fermi_level": {"−1.5 to 0 eV": 0.66, "−0.3 to 0 eV": 0.44, "0 to 0.3 eV": 0.27, "0 to 1.5 eV": 0.55}, "shares_at_the_fermi_level_percent": {"Ti 3d": 68, "In 5p": 17, "Zn 3d": 1, "In 5s": 1, "the rest": 14}, "states_at_the_fermi_level_per_eV_per_atom_of_its_element": {"Ti 3d": 0.85, "Zn 3d": 0.007, "In 5s": 0.007, "In 5p": 0.21}}, "ground_state": {"method": "r²SCAN", "program": "our DFT code", "energy_above_hull_meV_per_atom": 37, "magnetic_order": "antiferromagnetic"}, "notes_on_the_results": {"notes": ["Within 1.5 eV of the Fermi level the density of states, per eV and atom and averaged over about 0.1 eV, is highest (1.17) at +1.40 eV. Within 1.5 eV of the Fermi level it is lowest (0.26) at +0.15 eV."]}, "run_times": {"this_property": ["Our DFT code, r²SCAN single point with density of states (8 atoms, 405 k-points, 2,048-point k-mesh for the density of states, spin-polarised): 26 s on 16 vCPUs (AMD EPYC)."]}}